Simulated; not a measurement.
{"formula": "MgZnSe2", "space_group": "P3m1", "property": "point defect", "of": {"defect": "Mg vacancy"}, "method": {"name": "HSE06 supercell at one k-point, with the atoms held where r²SCAN+rVV10 left them after a search in PBEsol, and corrected for its size", "program": "VASP 6.6.1, with our DFT code for the band gap and the permittivities, and pydefect 0.10.1 for the correction", "known_error": "This sort of defect wasn't checked systematically, but donors' levels deeper than 0.1 eV were 0.3 eV from measured ones on average, and anion vacancies' 0.5 eV; it binds localised holes less deeply than our study in r²SCAN, by up to 2 eV in the widest gaps."}, "notes": ["Charges from +4 to −2 were calculated, in a supercell of 48 atoms whose images lie 10.6 Å apart. There, at one mean-value k-point, away from Γ, VASP relaxed 46 defect structures with PBEsol, and then, with r²SCAN+rVV10, the best at each charge that the defect held. A relaxation stops, often at its first step in the second functional, once it is predicted to gain under 4 meV more in the first or 8 meV in the second, and that gain is counted. One that runs out of steps may have up to 50 meV left. The size correction (after Kumagai and Oba) uses a static permittivity of 8.0 to 8.1 by axis.", "The remaining notes are on the crystal's structure and ground state.", "The gap in r²SCAN+rVV10 is typically 20 to 30% too narrow, by our tests."], "caution": "Some of these results are doubtful; see the notes after them.", "structure": {"cell": {"a": 4.086, "c": 6.706}, "sites": [["Mg", "1a", 0, 0, 0], ["Zn", "1b", "1/3", "2/3", 0.4989], ["Se", "1a", 0, 0, 0.6157], ["Se", "1b", "1/3", "2/3", 0.1341]], "relaxed_in": "r²SCAN+rVV10", "starting_structure": "a calculated one from the Open Quantum Materials Database"}, "values": {"host_band_gap_eV": 2.77, "stable_charges": null, "transition_levels": [{"charges": "+3/+2", "above_valence_band_eV": null, "below_conduction_band_eV": null}, {"charges": "+2/-1", "above_valence_band_eV": null, "below_conduction_band_eV": null}, {"charges": "-1/-2", "above_valence_band_eV": 1.19, "below_conduction_band_eV": 1.59}]}, "ground_state": {"method": "r²SCAN+rVV10", "program": "our DFT code", "energy_above_hull_meV_per_atom": 33, "magnetic_order": "none"}, "notes_on_the_results": {"notes": ["VASP then ran HSE06 on five of the defect's structures and on the perfect cell, with the atoms held. Those are the states that were stable in r²SCAN or might become so, and the hybrid hasn't tested any other charge. The valence-band top is the perfect cell's highest level, moved by r²SCAN's step from its k-point to the true top, and the gap of 2.8 eV is HSE06's by our DFT code.", "As the Fermi level rises through the gap, the defect's charge seems to go from +3 to +2, then −1, then −2. (+3/+2) isn't settled, and came out 0.06 eV above the valence-band top and 2.72 eV below the conduction-band bottom. (+2/−1) isn't settled: at a charge of 0, a further hole may well be held like the one before it, but this method can't show by how much. The charge of +2 may not be stable at all, since the state at a charge of 0 may lie lower. (−1/−2) lies 1.19 eV above the valence-band top and 1.59 eV below the conduction-band bottom.", "Counting from the valence-band top, the study from r²SCAN+rVV10's energies, in the same gap, has (+3/+2) at 0.03 eV; (+2/−1) unsettled at 0.55 eV; (−1/−2) at 1.56 eV. That study's energy at a charge of −1 isn't plain r²SCAN's, whose self-interaction tends to spread a carrier. The trapped hole's energy is taken from its orbital, as calculated in the same structure without that carrier. Not all of that study's levels are settled.", "At a charge of −2, its 4 nearest Se (at first 2.52 to 2.58 Å away) move about 0.15 Å inwards. At a charge of −1, with one unpaired electron and 49% of the atoms' spin on one Se, its 4 nearest Se (at first 2.52 to 2.58 Å away) move about 0.2 Å inwards. At a charge of +2, one Se atom nearby moves 3.0 Å, into the empty site, and then has 3 Se at 2.56 Å. At a charge of +3, with one unpaired electron and 91% of the atoms' spin on four Se, one Se atom nearby moves 2.8 Å, into the empty site, and then has 3 Se at 2.49 Å.", "With self-interaction taken out, the study in r²SCAN traps a hole 1.56 eV from the valence-band top, at a charge of −1. Methods can differ by half an eV or more on such a carrier, even on one structure.", "At a charge of 0 or above, the vacancy's holes can bond the anions around it in many ways. So further starting structures brought those anions together, or moved one towards the empty site. The most promising new structures, if any, were also relaxed in r²SCAN+rVV10, and count where it finds them clearly lower. A still lower one isn't ruled out. That near the valence-band top, and at so high a charge, (+3/+2) may not lie in the gap at all, given the error of the correction for the cell's size.", "These further numbers aren't settled. By HSE06's own states, at +3, +2, −1 and −2, (+2/−1) lies 0.82 eV above the valence-band top.", "At a charge of +2 and +3 it has in effect become Se on Mg's site beside a vacancy of Se. No barrier to that change was calculated, so a plain vacancy may persist, with other levels. Only the nearest neighbours are listed, so longer bonds may be left out.", "HSE06 often makes so wide a gap too narrow, by a few tenths of an eV or, in the widest, by over 2 eV, so levels may lie further from one edge or both than is given, and one just inside the true gap may be missed.", "The remaining notes are on the crystal's structure and ground state.", "Another structure of this formula, one from Alexandria in space group Pna2_1, lies 9 meV per atom below the crystal."]}, "run_times": {"this_property": ["Our DFT code, r²SCAN single point, 2 runs (4 atoms): 5 s (450 k-points) and 6 s (144 k-points) on 4 vCPUs (AMD EPYC).", "Our DFT code, r²SCAN single point with band energies, 2 runs (4 atoms, 144 k-points): 4 s (bands at 4 k-points) and 6 s (bands at 82 k-points) on 4 vCPUs (AMD EPYC).", "Our DFT code, HSE06 single point (4 atoms, 144 k-points): 14 s on 16 vCPUs (AMD EPYC).", "Our DFT code, r²SCAN single point with band energies (4 atoms, 240 k-points, bands at 4 k-points): 7 s on 4 vCPUs (AMD EPYC).", "Our DFT code, r²SCAN DFPT Γ-point phonons, permittivity and Born charges with their ground state (4 atoms, 196 k-points, further k-points of its own for the field's response): 58 s on 4 vCPUs (AMD EPYC).", "pydefect, finite-size charge corrections, 59 runs: 1 to 5 s each on 4 vCPUs, summing to 2.5 min.", "Its runs, timed or not, include those on the perfect crystal, and the semilocal search for the defect's structures."]}}